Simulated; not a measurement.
{"formula": "C9H14CdN3NaO10", "space_group": "P-1", "property": "orbital make-up of the electronic states", "method": {"name": "r²SCAN+rVV10, with Löwdin's projections of the states", "program": "our DFT code", "known_error": "In our tests on 61 crystals, our DFT code and VASP agreed within 0.05 eV on a centre and 1 point on a share nine times in ten, but another choice of orbitals often changes a share by 10 to 60% of itself, and typically moves a centre by 0.1 eV, or by 0.3 for an early metal's d and 0.7 for a metal's p."}, "notes": ["Our DFT code projects the states on free atoms' orbitals, made orthogonal by Löwdin's method, and our own script averages over energy, so counts and shares are approximate.", "A shell's centre is the mean energy of the middle 80% of its filled states, over all its element's atoms, and its marks are the means around their 10% and 90% points. Its count includes its share of the bonds, so a formally empty shell has one too.", "In our tests against measurement (in arXiv:1505.05245 and arXiv:2007.11150), r²SCAN put the d states of Zn and Cd 1.6 to 3.2 eV too high.", "Energies are from the valence-band top, and states are counted down to −12 eV, or −17 for Cd 4d. A shell may have gaps between its marks, so its centre is a mean and needn't be a level. Weight in a distant band can pull a mark far out, and the centre too.", "The shares of the highest filled and the lowest empty state are means over any states that are degenerate with them. Those within 0.3 eV can differ, since a flatter band nearby can outweigh that state.", "The rest of the states lies in shells that aren't named, such as most elements' outer s, or in no orbital, as between the atoms. Most metals' empty p shells aren't projected on, so their neighbours' counts and shares take in part of that weight.", "The remaining notes are on the crystal's structure and ground state.", "The gap in r²SCAN+rVV10 is typically 20 to 30% too narrow, by our tests."], "caution": "Some of these results are doubtful; see the notes after them.", "structure": {"cell": {"a": 7.923, "b": 9.568, "c": 9.769, "alpha": 94.92, "beta": 90.77, "gamma": 110.62}, "sites": [["Na", "2i", 0.0326, 0.3131, 0.1781], ["Cd", "2i", 0.5017, 0.6816, 0.7356], ["C", "2i", 0.0053, 0.6564, 0.3608], ["C", "2i", 0.0187, 0.2007, 0.578], ["C", "2i", 0.1743, 0.4635, 0.6821], ["C", "2i", 0.2212, 0.9399, 0.5919], ["C", "2i", 0.2293, 0.0213, 0.361], ["C", "2i", 0.3349, 0.1792, 0.849], ["C", "2i", 0.397, 0.2248, -0.0025], ["C", "2i", 0.4418, 0.0979, 0.7688], ["C", "2i", 0.4559, 0.1658, 0.53], ["O", "2i", 0.1498, 0.8527, 0.6761], ["O", "2i", 0.1574, 0.808, 0.0136], ["O", "2i", 0.1573, 0.0016, 0.2447], ["O", "2i", 0.1844, 0.5718, 0.7681], ["O", "2i", 0.219, 0.5502, 0.1043], ["O", "2i", 0.2779, 0.4217, 0.3488], ["O", "2i", 0.3152, 0.4526, 0.6279], ["O", "2i", 0.3389, 0.3174, 0.0639], ["O", "2i", 0.4073, 0.7249, 0.4362], ["O", "2i", 0.4985, 0.8284, 0.9458], ["N", "2i", 0.1517, 0.9222, 0.4585], ["N", "2i", 0.3745, 0.0642, 0.6246], ["N", "2i", 0.3817, 0.1386, 0.4002], ["H", "2i", 0.0732, 0.6137, 0.4364], ["H", "2i", 0.0906, 0.1614, 0.6521], ["H", "2i", 0.0907, 0.676, 0.2727], ["H", "2i", 0.0933, 0.2206, 0.4849], ["H", "2i", 0.1513, 0.8757, 0.0922], ["H", "2i", 0.1855, 0.6223, 0.0566], ["H", "2i", 0.1921, 0.1074, 0.8475], ["H", "2i", 0.2762, 0.5011, 0.0394], ["H", "2i", 0.2853, 0.8395, 0.9937], ["H", "2i", 0.2961, 0.4311, 0.4496], ["H", "2i", 0.3183, 0.5256, 0.3277], ["H", "2i", 0.3423, 0.2803, 0.8013], ["H", "2i", 0.4305, -0.0066, 0.8104], ["H", "2i", 0.4168, 0.8307, 0.2308]], "relaxed_in": "r²SCAN+rVV10", "starting_structure": "a measured one from the Crystallography Open Database"}, "values": {"filled_shells": {"Cd 4d": {"electrons_per_atom": 10.0, "centre_eV": -5.88, "lower_mark_eV": -6.5, "upper_mark_eV": -4.1}, "C 2p": {"electrons_per_atom": 2.3, "centre_eV": -5.14, "lower_mark_eV": -9.5, "upper_mark_eV": -2.1}, "O 2p": {"electrons_per_atom": 4.8, "centre_eV": -2.85, "lower_mark_eV": -6.8, "upper_mark_eV": -0.4}, "N 2p": {"electrons_per_atom": 3.8, "centre_eV": -5.02, "lower_mark_eV": -11.1, "upper_mark_eV": -0.4}, "H 1s": {"electrons_per_atom": 0.6, "centre_eV": -5.18, "lower_mark_eV": -8.9, "upper_mark_eV": -2.2}}, "shares_within_0.3_eV_of_the_valence_band_top_percent": {"O 2p": 77, "N 2p": 15, "C 2p": 4, "Cd 4d": 2, "H 1s": 1, "the rest": 2}, "shares_within_0.3_eV_of_the_conduction_band_bottom_percent": {"C 2p": 51, "O 2p": 25, "N 2p": 12, "H 1s": 3, "the rest": 9}, "shares_of_the_highest_filled_state_percent": {"O 2p": 78, "N 2p": 12, "C 2p": 5, "Cd 4d": 2, "H 1s": 1, "the rest": 1}, "shares_of_the_lowest_empty_state_percent": {"C 2p": 50, "O 2p": 24, "N 2p": 13, "H 1s": 2, "the rest": 10}}, "ground_state": {"method": "r²SCAN+rVV10", "program": "our DFT code", "energy_above_hull_meV_per_atom": 99, "magnetic_order": "none"}, "notes_on_the_results": {"notes": ["What a shell has below the lowest energy that is counted, as in the 2s bands of N, O and F, is left out, so its count can be short. That limit may run through a band here, so the marks and centres of N 2p may depend on it.", "The remaining notes are on the crystal's structure and ground state.", "Its volume ends 5% smaller than in the measured structure from which it began."]}, "run_times": {"this_property": ["Our DFT code, r²SCAN+rVV10 single point with density of states (76 atoms, 36 k-points, 336-point k-mesh for the density of states): 4.2 min on 16 vCPUs (AMD EPYC)."]}}